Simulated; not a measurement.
{"formula": "Ta3Mo2Au", "space_group": "P4/mmm", "property": "relaxed structure and formation energy", "method": {"name": "r²SCAN", "program": "our DFT code", "known_error": "On alloys and other crystals with few anions or none in our tests, it missed measured formation enthalpies by 0.05 eV per atom and volumes by 1.5% on average. Its competing phases and elements may have used any of our builds. Put on one zero, their energies agreed within 0.13 meV per atom in nine of ten, but about one magnetic run in fifty ended in another state."}, "notes": ["A learned potential took the relaxation's first steps, and DFT finished it. No distortion of lower symmetry was looked for, except any that an order of spins or orbitals brings, so the crystal may be unstable against one.", "The values with spin–orbit coupling rest on a further run, with no atom moved. All the others leave it out. In our tests on six compounds, our DFT code and VASP differed by 0.01 eV per atom on average in the coupling's effect on the formation energy.", "The hull is built from a list of measured and predicted phases of these elements, in the same method. Most of those were relaxed by a learned potential and then loosely by DFT, which in a few left the potential's cell as it was.", "In our tests the cohesive energies of 22 transition metals missed by 0.4 eV per atom on average, and a compound carries its elements' errors in proportion.", "The states at the Fermi level are averaged over about 0.1 eV.", "A label such as Ta1 counts that element's sites, in the structure's order.", "The formation energy is relative to bcc Ta, bcc Mo and fcc Au.", "Our list of phases has no other structure of this formula, so none was compared."], "structure": {"cell": {"a": 3.276, "c": 9.531}, "sites": [["Ta", "1a", 0, 0, 0], ["Ta", "2g", 0, 0, 0.3214], ["Mo", "2h", 0.5, 0.5, 0.1696], ["Au", "1d", 0.5, 0.5, 0.5]], "relaxed_in": "r²SCAN", "before_relaxation": {"source": "a calculated one from the Alexandria database", "space_group": "P4/mmm", "cell": {"a": 3.291, "c": 9.605}, "sites": [["Ta", "1a", 0, 0, 0], ["Ta", "2g", 0, 0, 0.3199], ["Mo", "2h", 0.5, 0.5, 0.169], ["Au", "1d", 0.5, 0.5, 0.5]]}}, "values": {"formation_energy_eV_per_atom": -0.127, "energy_above_hull_meV_per_atom": 61, "cohesive_energy_eV_per_atom": 6.55, "band_gap_eV": 0.0, "states_at_fermi_level_per_eV_per_atom": 0.95, "unenhanced_sommerfeld_coefficient_mJ_per_K2_per_mol_of_atoms": 2.23, "density_g_per_cm3": 15.13, "volume_Å3_per_atom": 17.05, "magnetic_order": "none", "formation_energy_with_spin_orbit_eV_per_atom": -0.147, "band_gap_with_spin_orbit_eV": 0.0, "states_at_fermi_level_with_spin_orbit_per_eV_per_atom": 0.93, "dimensions_of_bonding": 3, "is_polar": false, "nearest_neighbours_Å": {"Ta–Mo": 2.73, "Ta–Au": 2.87}, "neighbours": {"Ta1": "8 Mo at 2.82 Å and 6 Ta (2 at 3.06 and 4 at 3.28 Å)", "Ta2": "4 Mo at 2.73 Å, 4 Au at 2.87 Å and 6 Ta (1 at 3.06, 4 at 3.28 and 1 at 3.40 Å)", "Mo": "8 Ta (4 at 2.73 and 4 at 2.82 Å), 1 Au at 3.15 Å and 5 Mo (1 at 3.23 and 4 at 3.28 Å)", "Au": "8 Ta at 2.87 Å, 2 Mo at 3.15 Å and 4 Au at 3.28 Å"}, "lowest_mixture_of_other_formulas": [{"formula": "Ta3Au2", "space_group": "I4/mmm", "share_of_atoms": 0.417, "formation_energy_eV_per_atom": -0.172, "structure_is_by_analogy": true}, {"formula": "Ta2Mo3", "space_group": "I4/mmm", "share_of_atoms": 0.417, "formation_energy_eV_per_atom": -0.199, "structure_is_from": "Alexandria"}, {"formula": "TaMo", "space_group": "Pm-3m", "share_of_atoms": 0.167, "formation_energy_eV_per_atom": -0.199, "structure_is_from": "OQMD"}], "energy_above_that_mixture_meV_per_atom": 61}, "notes_on_the_results": {"notes": ["No lower state came from starting with parallel or opposed spins."]}, "run_times": {"relaxation_and_ground_state": ["The learned potential PET-MAD, first guess at the structure, which DFT may not use (6 atoms): 11 s on 4 vCPUs (Intel Xeon).", "Our DFT code, r²SCAN single point, 19 runs: from 4 s (6 atoms, 100 k-points, spin-polarised) to 19 s (12 atoms, 192 k-points, spin-polarised, light settings) on 4 vCPUs (AMD EPYC), summing to 2.8 min.", "Our DFT code, r²SCAN relaxation (6 atoms, 384 k-points, 5 steps): 7 s on 4 vCPUs (AMD EPYC).", "Our DFT code, r²SCAN single point with band energies (6 atoms, 432 k-points, bands at 205 k-points): 10 s on 4 vCPUs (AMD EPYC).", "Our DFT code, r²SCAN single point with density of states (6 atoms, 243 k-points, 1,944-point k-mesh for the density of states): 7 s on 4 vCPUs (AMD EPYC).", "Our DFT code, r²SCAN+SOC single point with density of states (6 atoms, 243 k-points, 1,944-point k-mesh for the density of states): 14 s on 16 vCPUs (AMD EPYC).", "Together these used 17 vCPU-minutes."]}}